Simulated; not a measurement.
{"formula": "Sr2CaTe3", "space_group": "Immm", "property": "lattice thermal conductivity", "of": {"temperature_K": 600}, "method": {"name": "the phonons' Boltzmann equation with three-phonon, four-phonon and isotope scattering, and wave-like tunnelling between branches, on forces from r²SCAN+rVV10", "program": "The DFT code, phono3py 4.13 and FourPhonon 1.3, with our own scripts for the force constants", "known_error": "In our test of r²SCAN near 300 K on 44 crystals that are bonded in three dimensions, it lay typically 13% above single crystals' measured values and 50% above polycrystals', and one in ten was off by a factor of 2."}, "notes": ["Sr and Ca are ordered here on sites with like surroundings, over which a real sample may mix them at random. The conductivity is the ordered model's. Scattering by disorder is left out, so the disordered alloy's may be several times lower, above all where it mixes unlike masses.", "The conductivity is a mean over directions, for the perfect lattice as it is at 0 K, whether or not that survives to this temperature.", "The force constants were fitted to the forces in 156 randomly displaced supercells, with Born charges found by perturbation theory with r²SCAN.", "The strongest bonds set the cubic forces' share, which says little of a loosely held atom.", "The carriers' medians are weighted by the heat that each mode carries, and that of the free path needn't be the product of the other two. These medians follow whichever modes still carry the heat, so more scattering can raise them.", "Branches are counted from the lowest at each wavevector.", "The phonons' mesh has 2,210 wavevectors, and a listed mode's share of the heat is that of all its equivalent wavevectors together. The modes nearest Γ also stand for the longer waves that the mesh misses, so their shares, and those of the lowest frequencies, depend on the mesh. The four-phonon rates are sampled at random, so the lifetime and share of a mode that is scattered mostly that way can be far off.", "Tunnelling between branches is in the conductivity, and is left out of the shares of the heat and of the medians.", "An element's sites are numbered in the order in which the structure lists them.", "Wavevectors q are in the reciprocal axes of the conventional cell.", "The values leave out spin–orbit coupling.", "The remaining notes are on the crystal's structure and ground state.", "The gap in r²SCAN+rVV10 is typically 20 to 30% too narrow, by our tests.", "With spin–orbit coupling a gap in r²SCAN+rVV10 is usually too narrow, so it needn't be nearer the real one than the gap without."], "values": {"conductivity_W_per_m_K": 3.3, "conductivity_by_axis_W_per_m_K": {"a": 3.2, "b": 3.6, "c": 3.0}, "isotopically_pure_conductivity_W_per_m_K": 3.3, "conductivity_in_100_nm_grains_W_per_m_K": 2.4, "conductivity_by_axis_within_one_100_nm_grain_W_per_m_K": {"a": 2.4, "b": 2.7, "c": 2.2}, "frequency_below_which_heat_is_carried_in_100_nm_grains_cm-1": {"50%": 60, "90%": 95}, "percent_of_heat_by_the_lowest_three_branches_in_100_nm_grains": 55, "lattice_thermal_diffusivity_mm2_per_s": 2.8, "isochoric_heat_capacity_MJ_per_m3_K": 1.16, "heat_carriers": {"median_free_path_nm": 15, "median_speed_km_per_s": 1.9, "median_lifetime_ps": 7.4, "percent_of_heat_capacity_that_carries_half_the_heat": 4.4}, "frequency_below_which_heat_is_carried_cm-1": {"50%": 50, "90%": 90}, "percent_of_heat_by_frequency_cm-1": {"0 to 20": 19, "20 to 40": 20, "40 to 60": 23, "60 to 80": 20, "80 to 100": 13, "100 to 120": 2, "over 120": 3}, "percent_of_heat_by_branch": {"1": 33, "2": 18, "3": 14, "4": 7, "5": 6, "6": 5, "7 to 18": 16}, "modes_that_carry_the_most_heat": [{"branch": 1, "at": "q = (1/17, 0, 0)", "equivalent_wavevectors": 2, "frequency_cm-1": 8, "speed_km_per_s": 1.9, "lifetime_ps": 600, "percent_of_heat": 2.3}, {"branch": 2, "at": "q = (0, 1/13, 0)", "equivalent_wavevectors": 2, "frequency_cm-1": 7, "speed_km_per_s": 1.9, "lifetime_ps": 620, "percent_of_heat": 2.0}, {"branch": 1, "at": "q = (0, 1/13, 0)", "equivalent_wavevectors": 2, "frequency_cm-1": 7, "speed_km_per_s": 1.9, "lifetime_ps": 620, "percent_of_heat": 2.0}, {"branch": 1, "at": "q = (1/17, 1/13, 1/5)", "equivalent_wavevectors": 8, "frequency_cm-1": 14, "speed_km_per_s": 1.9, "lifetime_ps": 150, "percent_of_heat": 1.8}, {"branch": 1, "at": "q = (0, 0, 1/5)", "equivalent_wavevectors": 2, "frequency_cm-1": 9, "speed_km_per_s": 1.9, "lifetime_ps": 410, "percent_of_heat": 1.8}, {"branch": 2, "at": "q = (1/17, 0, 1/5)", "equivalent_wavevectors": 4, "frequency_cm-1": 12, "speed_km_per_s": 1.8, "lifetime_ps": 250, "percent_of_heat": 1.6}, {"branch": 1, "at": "q = (1/17, 0, 1/5)", "equivalent_wavevectors": 4, "frequency_cm-1": 12, "speed_km_per_s": 1.9, "lifetime_ps": 190, "percent_of_heat": 1.3}, {"branch": 3, "at": "q = (0, 1/13, 1/5)", "equivalent_wavevectors": 4, "frequency_cm-1": 22, "speed_km_per_s": 3.6, "lifetime_ps": 45, "percent_of_heat": 1.1}], "heat_capacity_weighted_anharmonic_linewidth_percent_of_frequency": 3.0, "that_linewidth_without_four_phonon_scattering_percent": 1.6, "cubic_forces_at_classical_thermal_displacements_percent_of_harmonic": 28, "four_phonon_percent_of_heat_carrying_phonons_scattering": 19, "tunnelling_percent_of_conductivity": 7}, "structure": {"cell": {"a": 4.634, "b": 6.577, "c": 13.918}, "sites": [["Sr", "4i", 0, 0, 0.3321], ["Ca", "2a", 0, 0, 0], ["Te", "2d", 0.5, 0, 0.5], ["Te", "4j", 0.5, 0, 0.1596]], "relaxed_in": "r²SCAN+rVV10", "starting_structure": "a calculated one from the Alexandria database"}, "ground_state": {"method": "r²SCAN+rVV10", "program": "dft", "energy_above_hull_meV_per_atom": 10, "magnetic_order": "none"}, "notes_on_the_results": {"notes": ["The conductivity would be 28% higher without four-phonon scattering, and unchanged in the relaxation-time approximation.", "Our own correction for the longest sound waves, which phono3py's mesh samples poorly, gives 6% of the conductivity.", "The grains' walls are taken to scatter every phonon. The conductivity in grains includes 0.22 W/(m K) of tunnelling, which was calculated again with the walls' scattering added to the modes' widths. The values by axis within one grain include tunnelling.", "Tunnelling isn't calculated again for the mean values without four-phonon scattering and with one isotope of each element, but is held at 0.22 W/(m K).", "By the fitted force constants, the lowest optical mode at Γ is 67 cm⁻¹, moving the atoms mostly along b, with 61% of its kinetic energy on Te (61% on Te2) and 39% on Sr; and the lowest mode of the waves that double the cell, at the zone-boundary point q = (0, 0, 1), is 41 cm⁻¹, moving the atoms mostly along b, with 57% of its kinetic energy on Te (57% on Te2) and 43% on Sr. A mode can be low because its atoms are heavy, so these shares needn't show which atom is held most loosely.", "A separate calculation of its harmonic spectrum, by frozen waves, found no imaginary mode at its own wavevectors."]}, "run_times": {"this_property": ["Drawing of randomly displaced supercells: 1 s on 4 vCPUs (AMD EPYC).", "r²SCAN+rVV10 single point, 64 runs: from 6 s (30 atoms, 2×2×2 k-mesh) to 15 s (30 atoms, 12 k-points) on 16 vCPUs (AMD EPYC), summing to 11 min.", "r²SCAN+rVV10 single point, 96 runs: from 10 s (18 atoms, 8 k-points) to 28 s (24 atoms, 2×2×2 k-mesh) on 4 vCPUs (AMD EPYC), summing to 29 min.", "r²SCAN DFPT permittivity and Born charges with their ground state (6 atoms, 64 k-points, further k-points of its own for the field's response): 49 s on 4 vCPUs (AMD EPYC).", "phono3py and FourPhonon, phonon Boltzmann transport with three-phonon scattering and randomly sampled four-phonon processes, after a fit of force constants to given forces (6 atoms, 2,210 three-phonon q-points): 7.7 min on 16 vCPUs (AMD EPYC).", "Together these used 7.0 vCPU-hours."]}}